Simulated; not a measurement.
{"formula": "PtAuGa4", "space_group": "P4/mmm", "property": "Bader charges", "method": {"name": "r²SCAN, with Bader's analysis of the density", "program": "our DFT code", "known_error": "In our tests on over 100 crystals, our DFT code's and VASP's mean charges of an element differed by 0.01 e in the median, and by about 0.3 e at most, in perchlorates, where our DFT code's match a calculation with all the electrons."}, "notes": ["A Bader charge is not an oxidation state: in a salt it's usually smaller, and in an alloy it also counts how the atoms share the space.", "Our own script averages the atoms' charges, and gives any maximum of the density on a bond between two like atoms of a non-metal or metalloid to those atoms.", "Electrons between the atoms, as in an electride, count as an atom's unless the density has a maximum there.", "The values leave out spin–orbit coupling."], "values": {"mean_charges_e": {"Pt": -1.4, "Au": -1.17, "Ga": 0.64}, "mean_basin_volumes_Å3": {"Pt": 23.9, "Au": 24.6, "Ga": 15.0}}, "structure": {"cell": {"a": 4.229, "c": 6.063}, "sites": [["Pt", "1a", 0, 0, 0], ["Au", "1d", 0.5, 0.5, 0.5], ["Ga", "4i", 0, 0.5, 0.2392]], "relaxed_in": "r²SCAN", "starting_structure": "a calculated one from the Alexandria database"}, "ground_state": {"method": "r²SCAN", "program": "our DFT code", "energy_above_hull_meV_per_atom": 0, "magnetic_order": "none"}, "run_times": {"this_property": ["Our DFT code, r²SCAN single point with Bader charges (6 atoms, 810 k-points): 21 s on 4 vCPUs (AMD EPYC)."]}}